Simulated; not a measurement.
{"formula": "BaSi(BO3)2", "space_group": "R-3", "property": "lattice thermal conductivity", "of": {"temperature_K": 300}, "method": {"name": "the phonons' Boltzmann equation with three-phonon, four-phonon and isotope scattering, and wave-like tunnelling between branches, on forces from r²SCAN", "program": "The DFT code, phono3py 4.13 and FourPhonon 1.3, with our own scripts for the force constants", "known_error": "In our test of r²SCAN near 300 K on 44 crystals that are bonded in three dimensions, it lay typically 13% above single crystals' measured values and 50% above polycrystals', and one in ten was off by a factor of 2."}, "notes": ["The crystal is taken as perfectly ordered, and any mixing of its elements on one kind of site, as in a solid solution, would usually lower the conductivity, and greatly if their masses differ widely.", "The conductivity is a mean over directions, for the perfect lattice as it is at 0 K, whether or not that survives to this temperature.", "The force constants were fitted to the forces in 142 randomly displaced supercells, with Born charges found by perturbation theory with r²SCAN.", "The strongest bonds set the cubic forces' share, which says little of a loosely held atom.", "The carriers' medians are weighted by the heat that each mode carries, and that of the free path needn't be the product of the other two. These medians follow whichever modes still carry the heat, so more scattering can raise them.", "The carriers' speed along a direction is only its part that way, and the figures that name no direction are of the mean.", "Branches are counted from the lowest at each wavevector.", "The phonons' mesh has 1,089 wavevectors, and a listed mode's share of the heat is that of all its equivalent wavevectors together. The modes nearest Γ also stand for the longer waves that the mesh misses, so their shares, and those of the lowest frequencies, depend on the mesh.", "Tunnelling between branches is in the conductivity, and is left out of the shares of the heat and of the medians.", "Wavevectors q are in the reciprocal axes of the conventional cell.", "The remaining notes are on the crystal's structure and ground state.", "The gap in r²SCAN is typically 20 to 30% too narrow, by our tests."], "values": {"conductivity_W_per_m_K": 7.8, "conductivity_by_axis_W_per_m_K": {"a": 10, "b": 10, "c": 3.0}, "isotopically_pure_conductivity_W_per_m_K": 7.8, "conductivity_in_100_nm_grains_W_per_m_K": 5.7, "conductivity_by_axis_within_one_100_nm_grain_W_per_m_K": {"a": 7.7, "b": 7.7, "c": 1.7}, "frequency_below_which_heat_is_carried_in_100_nm_grains_cm-1": {"50%": 179, "90%": 445}, "percent_of_heat_by_the_lowest_three_branches_in_100_nm_grains": 37, "lattice_thermal_diffusivity_mm2_per_s": 3.5, "isochoric_heat_capacity_MJ_per_m3_K": 2.24, "heat_carriers": {"median_free_path_nm": 12, "median_speed_km_per_s": 3.5, "median_lifetime_ps": 5.0, "percent_of_heat_capacity_that_carries_half_the_heat": 3.0}, "heat_carriers_along_the_best_direction": {"median_speed_km_per_s": 3.0, "median_lifetime_ps": 3.2, "percent_of_heat_capacity_that_carries_half_the_heat": 2.5}, "heat_carriers_along_the_worst_direction": {"median_speed_km_per_s": 2.3, "median_lifetime_ps": 18, "percent_of_heat_capacity_that_carries_half_the_heat": 0.13}, "frequency_below_which_heat_is_carried_cm-1": {"50%": 89, "90%": 402}, "percent_of_heat_by_frequency_cm-1": {"0 to 100": 52, "100 to 200": 15, "200 to 300": 15, "300 to 400": 8, "400 to 500": 4, "500 to 600": 3, "over 600": 2}, "percent_of_heat_by_branch": {"1": 16, "2": 18, "3": 18, "4": 3, "5": 7, "6": 5, "7 to 30": 33}, "modes_that_carry_the_most_heat": [{"branch": 3, "at": "q = (1/11, 0, 0)", "equivalent_wavevectors": 6, "frequency_cm-1": 62, "speed_km_per_s": 7.3, "lifetime_ps": 26, "percent_of_heat": 7.0}, {"branch": 2, "at": "q = (1/11, 0, 0)", "equivalent_wavevectors": 6, "frequency_cm-1": 39, "speed_km_per_s": 4.7, "lifetime_ps": 33, "percent_of_heat": 3.9}, {"branch": 3, "at": "q = (0, 0, 1/3)", "equivalent_wavevectors": 2, "frequency_cm-1": 34, "speed_km_per_s": 5.0, "lifetime_ps": 68, "percent_of_heat": 2.9}, {"branch": 3, "at": "q = (0, 1/11, 1/3)", "equivalent_wavevectors": 6, "frequency_cm-1": 64, "speed_km_per_s": 6.0, "lifetime_ps": 18, "percent_of_heat": 2.8}, {"branch": 2, "at": "q = (0, 1/11, 1/3)", "equivalent_wavevectors": 6, "frequency_cm-1": 45, "speed_km_per_s": 5.0, "lifetime_ps": 23, "percent_of_heat": 2.5}, {"branch": 3, "at": "q = (1/11, 0, 1/3)", "equivalent_wavevectors": 6, "frequency_cm-1": 69, "speed_km_per_s": 6.2, "lifetime_ps": 14, "percent_of_heat": 2.4}, {"branch": 2, "at": "q = (1/11, 0, 1/3)", "equivalent_wavevectors": 6, "frequency_cm-1": 37, "speed_km_per_s": 4.3, "lifetime_ps": 26, "percent_of_heat": 2.1}, {"branch": 1, "at": "q = (1/11, 0, 1/3)", "equivalent_wavevectors": 6, "frequency_cm-1": 31, "speed_km_per_s": 3.3, "lifetime_ps": 42, "percent_of_heat": 2.0}], "heat_capacity_weighted_anharmonic_linewidth_percent_of_frequency": 1.6, "cubic_forces_at_classical_thermal_displacements_percent_of_harmonic": 12, "four_phonon_percent_of_heat_carrying_phonons_scattering": 9, "tunnelling_percent_of_conductivity": 4}, "structure": {"cell": {"a": 4.76, "c": 16.853}, "sites": [["Ba", "3a", 0, 0, 0], ["Si", "3b", 0, 0, 0.5], ["B", "6c", 0, 0, 0.2232], ["O", "18f", 0.0097, 0.4391, 0.8953]], "relaxed_in": "r²SCAN", "starting_structure": "a calculated one from the Open Quantum Materials Database"}, "ground_state": {"method": "r²SCAN", "program": "dft", "energy_above_hull_meV_per_atom": 102, "magnetic_order": "none"}, "notes_on_the_results": {"notes": ["The conductivity would be 10% higher without four-phonon scattering, and 2% lower in the relaxation-time approximation.", "Our own correction for the longest sound waves, which phono3py's mesh samples poorly, gives 11% of the conductivity.", "The grains' walls are taken to scatter every phonon. The conductivity in grains includes 0.30 W/(m K) of tunnelling, which was calculated again with the walls' scattering added to the modes' widths. The values by axis within one grain include tunnelling.", "Tunnelling isn't calculated again for the mean values without four-phonon scattering and with one isotope of each element, but is held at 0.31 W/(m K).", "By the fitted force constants, the lowest optical mode at Γ is 119 cm⁻¹, moving the atoms mostly perpendicular to c, with 51% of its kinetic energy on Ba and 34% on O; and the lowest mode of the waves that double the cell, at q = (0, 0, 3/2), is 68 cm⁻¹, moving the atoms mostly perpendicular to c, with 87% of its kinetic energy on Ba and 12% on O. A mode can be low because its atoms are heavy, so these shares needn't show which atom is held most loosely.", "A separate calculation of its harmonic spectrum, by frozen waves, found no imaginary mode at its own wavevectors."]}, "run_times": {"this_property": ["Drawing of randomly displaced supercells: 2 s on 4 vCPUs (Intel Xeon).", "r²SCAN single point, 140 runs: from 6 s (30 atoms, 6 k-points) to 17 s (50 atoms, 9 k-points) on 4 vCPUs, summing to 27 min.", "r²SCAN single point, 6 runs (50 atoms, 12 k-points): 8 to 11 s each on 16 vCPUs (AMD EPYC), summing to 54 s.", "r²SCAN DFPT permittivity and Born charges with their ground state (10 atoms, 81 k-points, further k-points of its own for the field's response): 7 s on 16 vCPUs (Intel Xeon).", "phono3py and FourPhonon, phonon Boltzmann transport with three-phonon scattering and randomly sampled four-phonon processes, after a fit of force constants to given forces (10 atoms, 1,089 three-phonon q-points): 4.1 min on 16 vCPUs (Intel Xeon).", "Together these used 3.2 vCPU-hours."]}}